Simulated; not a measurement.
{"formula": "SiO2", "space_group": "C2/c", "property": "point defect", "of": {"defect": "Si vacancy", "site_is_one_of": [["Si", "4e", 0, 0.0317, 0.25], ["Si", "8f", 0.1666, 0.2518, 0.1533]]}, "method": {"name": "r²SCAN supercell at one k-point, searched from several starting structures in PBEsol, corrected for its size, and set against HSE06's band edges", "program": "VASP 6.6.1, with our DFT code for the band edges and the permittivity, and pydefect 0.10.1 for the correction", "known_error": "This sort of defect wasn't checked systematically, but donors' levels deeper than 0.1 eV were 0.4 eV from measured ones on average, and anion vacancies' 0.6 eV; formation energies were 0.5 eV off for Schottky and Frenkel pairs, nearly all in halides, and a like calculation of neutral oxygen vacancies was 0.8 eV off."}, "notes": ["Charges from +2 to −4 were calculated, in a supercell of 72 atoms whose images lie 9.7 Å apart. There, at one mean-value k-point, away from Γ, VASP relaxed 62 defect structures with PBEsol, and then, with r²SCAN, the best at each charge that the defect held. A relaxation stops, often at its first step in the second functional, once it is predicted to gain under 4 meV more in the first or 8 meV in the second, and that gain is counted. One that runs out of steps may have up to 50 meV left. The size correction (after Kumagai and Oba) uses a static permittivity of 4.2 to 4.6 by axis.", "Only the nearest neighbours are listed, so longer bonds may be left out.", "The remaining notes are on the crystal's structure and ground state.", "The gap in r²SCAN is typically 20 to 30% too narrow, by our tests."], "caution": "Some of these results are doubtful; see the notes after them.", "structure": {"cell": {"a": 13.786, "b": 4.867, "c": 8.708, "beta": 128.84}, "sites": [["Si", "4e", 0, 0.0317, 0.25], ["Si", "8f", 0.1666, 0.2518, 0.1533], ["O", "8f", 0.0638, 0.2249, 0.1853], ["O", "8f", 0.1059, 0.1607, 0.9315], ["O", "8f", 0.2121, 0.4331, 0.6867]], "relaxed_in": "r²SCAN", "starting_structure": "a measured one from the Crystallography Open Database"}, "values": {"stable_charges": null, "transition_levels": null, "formation_energy_with_fermi_level_at_valence_band_top_eV": null, "formation_energy_with_fermi_level_in_mid_gap_eV": null}, "ground_state": {"method": "r²SCAN", "program": "our DFT code", "energy_above_hull_meV_per_atom": 0, "magnetic_order": "none"}, "notes_on_the_results": {"notes": ["The band edges are HSE06's, by our DFT code, 7.8 eV apart. Aligned by the mean electrostatic potential, HSE06's valence-band top lies 0.88 eV below r²SCAN's, and its conduction-band bottom 0.30 eV above r²SCAN's, whose gap is 6.60 eV with the supercell's settings. Unless it is said below, a deep level stays put while those edges move, so its depth changes by that edge's shift.", "The defect's levels aren't settled, since at a charge of +2 a run didn't finish or didn't settle, and at a charge of 0 and −2 the whole cell rearranged. Started from the same rearrangement, the perfect supercell gains nothing that matters in PBEsol, so the rearrangement is the defect's own, and reaches too far for this cell.", "The study goes on without counting those runs of the defect, so none of the numbers below is settled. As the Fermi level rises through the gap, the defect's charge goes from +2 to +1, then 0, then −1, then −2, then −3, then −4. (+2/+1) lies 0.89 eV above the valence-band top and 6.88 eV below the conduction-band bottom. (+1/0) lies 2.03 eV above the valence-band top and 5.75 eV below the conduction-band bottom. (0/−1) lies 3.69 eV above the valence-band top and 4.09 eV below the conduction-band bottom. (−1/−2) lies 4.64 eV above the valence-band top and 3.14 eV below the conduction-band bottom. (−2/−3) lies 5.89 eV above the valence-band top and 1.89 eV below the conduction-band bottom. (−3/−4) lies 6.49 eV above the valence-band top and 1.28 eV below the conduction-band bottom.", "At a charge of −4, its 4 nearest O (at first 1.61 Å away) move by 0.2 to 0.8 Å outwards. At a charge of −3, with one unpaired electron and 94% of the atoms' spin on two O, one O atom nearby moves 1.0 Å away from the site, and then has 1 Si at 1.55 Å, while 2 other O atoms move 0.5 to 0.7 Å away from the site. At a charge of −2, one O atom nearby moves 1.3 Å away from the site, and then has 2 Si at 1.60 to 1.87 Å, while 4 other O atoms move 0.7 to 0.9 Å, and two O have formed a bond of 1.47 Å. At a charge of −1, with one unpaired electron and 90% of the atoms' spin on two O, one O atom nearby moves 1.0 Å, and then has 1 O at 1.46 Å and 1 Si at 1.67 Å, while 3 other O atoms move 0.5 to 0.6 Å. At a charge of 0, one O atom nearby moves 1.4 Å, and then has 1 O at 1.48 Å and 1 Si at 1.71 Å, while 2 other O atoms move 0.9 to 1.1 Å, and 4 atoms have between them formed 2 O–O bonds of 1.48 Å.", "Formation energy, not settled: 8.21 eV with the Fermi level in mid-gap (5.49 eV at the valence-band top and −1.98 eV at the conduction-band bottom), under the conditions of growth that favour the defect most, with a chemical potential, counted from the element at 0 K, of −6.86 eV for Si, in equilibrium with O₂ gas at 1000 K and 1 bar. Under the conditions that favour it least, it costs 6.86 eV more. Where the energy is below zero, the defect would form until it had moved the Fermi level.", "At a charge of 0 the defect can capture an electron from the conduction-band bottom, which frees 4.09 eV. Its luminescence isn't settled, since its levels aren't, so these numbers are only for information. The atoms then rearrange, by 9.7 amu^½ Å in mass-weighted distance, and give 3.81 eV to phonons, so the emission peaks at 0.27 eV. Of that relaxation, 0.33 eV is the correction for the cell's size, mostly for the ions' polarisation beyond it. The motion and its forces are only those within the cell. An atom moves by 1.5 Å or more, so that distance is too long if a like site lies nearer. By the forces that set off that motion, the phonons' mean energy is 78 meV, and so the Huang–Rhys factor is 49. That makes the band 1.28 eV wide at half its height in the cold, and 1.35 eV at 300 K. The two states' parabolas cross 0.00 eV up, which is the classical barrier to capture without light. Any error in HSE06's gap passes into these energies.", "At a charge of +2, 0 and −2 at least one starting structure didn't settle, or rearranged the whole cell, and is left out. It didn't settle on every site, so a lower one may have been missed. At a charge of −2 or above, the vacancy's holes can bond the anions around it in many ways. So further starting structures brought those anions together, or moved one towards the empty site. The most promising new structures, if any, were also relaxed in r²SCAN, and count where it finds them clearly lower. A still lower one isn't ruled out.", "These further numbers aren't settled. States at a charge of 0 and −2 aren't counted, since the whole cell rearranged. If they are counted, then by r²SCAN's own states, at +2, +1, 0, −1, −2, −3 and −4, (+2/0) lies 0.68 eV above the valence-band top, (0/−2) lies 3.02 eV below the conduction-band bottom and (−2/−3) lies 1.53 eV below the conduction-band bottom. The formation energy in mid-gap is then 6.86 eV, under the conditions of growth that favour the defect most.", "Another form of this crystal is 2 meV per atom lower, so this one may be unstable to a distortion that this supercell can't hold."]}, "run_times": {"this_property": ["Our DFT code, r²SCAN single point (18 atoms, 45 k-points): 8 s on 4 vCPUs (AMD EPYC).", "Our DFT code, HSE06 single point with band energies (18 atoms, 30 k-points, bands at 1 k-point): 49 s on 16 vCPUs (AMD EPYC).", "Our DFT code, r²SCAN single point with band energies (18 atoms, 108 k-points, bands at 4 k-points): 11 s on 4 vCPUs (AMD EPYC).", "Our DFT code, r²SCAN DFPT Γ-point phonons, permittivity and Born charges with their ground state (18 atoms, 45 k-points, further k-points of its own for the field's response): 22 s on 16 vCPUs (AMD EPYC).", "pydefect, finite-size charge corrections, 55 runs: 2 to 3 s each on 4 vCPUs, summing to 2.1 min.", "Its runs, timed or not, include those on the perfect crystal, and any on an element, but not those behind its hull of competing phases."]}}